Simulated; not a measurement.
{"formula": "Sr3Mg2Au4Ga2", "space_group": "P-3m1", "property": "Mössbauer parameters", "of": {"nucleus": "197Au"}, "method": {"name": "r²SCAN", "program": "dft", "known_error": "Those of linear gold(I) were 11 to 38% too small, and those of square-planar gold(III) up to 1.9 mm/s off, most of all where the measured one is near zero."}, "notes": ["Spin–orbit coupling is left out, which can move the gradients at and beside Au. In our tests it moved some heavy elements' by next to nothing, and Bi's in Bi₂Se₃ by over half.", "The line was fitted to shifts from −1.47 to +2.45 mm/s, so one outside that range may be further off."], "caution": "Some of these results are doubtful; see the notes after them.", "values": {"sites": {"Au1": {"isomer_shift_mm_per_s": null, "quadrupole_splitting_mm_per_s": 3.66, "Vzz_1e21_V_per_m2": 34.5, "asymmetry": 0, "Vzz_axis": "along c"}, "Au2": {"isomer_shift_mm_per_s": null, "quadrupole_splitting_mm_per_s": 0.25, "Vzz_1e21_V_per_m2": 2.39, "asymmetry": 0, "Vzz_axis": "along c (towards a neighbouring Mg)"}}}, "structure": {"cell": {"a": 4.524, "c": 15.881}, "sites": [["Sr", "1a", 0, 0, 0], ["Sr", "2c", 0, 0, 0.2671], ["Mg", "2d", "1/3", "2/3", 0.4396], ["Au", "2d", "1/3", "2/3", 0.1326], ["Au", "2d", "1/3", "2/3", 0.6115], ["Ga", "2d", "1/3", "2/3", 0.8653]], "relaxed_in": "r²SCAN", "starting_structure": "a calculated one from the Alexandria database"}, "ground_state": {"method": "r²SCAN", "program": "dft", "energy_above_hull_meV_per_atom": 61, "magnetic_order": "none"}, "notes_on_the_results": {"notes": ["The parameters are for atoms at rest. Velocities are for the γ ray of 77.3 keV. The splitting has the sign of eQVzz, for the ground level's tabulated quadrupole moment Q of +547 mb (Stone, IAEA, INDC(NDS)-0833, 2021). A site's number counts its element's sites in the structure's order.", "At Au1 the isomer shift comes out as +5.25 mm/s.", "At Au2 the isomer shift comes out as +7.43 mm/s.", "At Au2, a coarser mesh of k-points changes the quadrupole splitting by 0.02 mm/s.", "By Löwdin's projections in the DFT code, Au1's d orbitals hold 9.60 electrons, and dxy + dx²−y² − (dxz + dyz)/2 − dz² is −0.06, with z along the axis of Vzz; Au2's d orbitals hold 9.81 electrons, and dxy + dx²−y² − (dxz + dyz)/2 − dz² is +0.01, with z along the axis of Vzz. These counts move charge from anions to cations, so they compare only between sites with like neighbours, and to about 0.03 electron. A positive imbalance makes Vzz more positive, but uneven p orbitals, which aren't counted, often outweigh it.", "The isomer shift is against a source in Pt, from the density at the nucleus by a straight line that is fitted to the measured shifts of 12 sites. It misses those by nearly a fifth of their range, so the shift isn't given as a value."]}, "run_times": {"this_property": ["r²SCAN single point with electric field gradients (11 atoms, 784 k-points): 78 s on 4 vCPUs (Intel Xeon).", "r²SCAN single point with electric field gradients on a coarser k-mesh as a check (11 atoms, 450 k-points): 41 s on 4 vCPUs (Intel Xeon).", "r²SCAN single point (11 atoms, 450 k-points): 45 s on 4 vCPUs (AMD EPYC).", "Together these used 11 vCPU-minutes."]}}